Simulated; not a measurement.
{"compound": "Zn(tmeda)(C8H4F3O2S)2", "formula": "C22H24F6N2O4S2Zn", "g_per_mol": 623.9, "ligands_with_charges_guessed_from_their_bond_lengths": {"tmeda": "CN(C)CCN(C)C, bound by 2 N", "C8H4F3O2S": "O=C(C=C([O-])C(F)(F)F)c1cccs1, bound by 2 O"}, "crystal": "The start is a measured structure (at 293 K, Graziella Malandrino et al., 2005, doi:10.1021/ic051175i; COD 4310234). As it's used here, it's in P2_1/c and is made of molecules, with 4 C22H24F6N2O4S2Zn in a primitive cell.", "method": "Plane-wave PAW DFT in VASP 6.6.1, at 520 eV, without spin–orbit coupling. rev-vdW-DF2 relaxed the crystal, with its cell and in its starting symmetry unless a mode at Γ proved clearly unstable, and the free molecule. r²SCAN-D4, r²SCAN+rVV10 and, in all but the dearest crystals, PBE0-D4 are single points on those structures. The compound is taken to stay this crystal and to evaporate whole: melting, other crystal forms, the loss of a ligand and decomposition weren't calculated, so a value doesn't show that it can be sublimed. Each molecule is in a cube that keeps it over 9 Å from its images, with a dipole correction. The crystal's k-mesh is 2×1×1 for its energies, in a primitive cell of 11.6×15.0×15.2 Å, and repeats over at least 10.5 Å for its relaxation. PBE0's exact exchange is cut off at 7 Å in both phases. No larger or smaller molecule was tried in the vapour. Every method shares rev-vdW-DF2's harmonic vibrations. The crystal has no thermal expansion or disorder, which overstates the entropy of sublimation and the pressure. The gas is ideal, with one conformer and any mirror image. Above its melting point the real pressure is the liquid's, which is lower. The vibrations come from finite differences, of 0.007 Å in the gas and 0.015 Å in the crystal, in a cell of 244 atoms at one k-point, with Phonopy and no dipole–dipole correction. Imaginary modes count as real, and none as under 8 cm⁻¹. By our own approximation, each group that can turn has a weak further spring, so that its entropy tends to a free rotor's and doesn't grow without limit.", "known_errors": ["In a check against measurements, rev-vdW-DF2 met our marks for enthalpies and temperatures, but missed our mark for changes between like compounds. They're mostly halides, carbonyls, cyclopentadienyls and β-diketonates, with no amide or alkoxide. Some vibrations, single points and gases' shapes were redone after its first scores.", "On 69 measured crystals the enthalpy's mean error was 13% in rev-vdW-DF2, 13% in r²SCAN-D4, 19% in r²SCAN+rVV10 and 11% in PBE0-D4, with biases of +8%, +3%, +17% and +3%. Part of that is the measurements', as two of one compound differ by 13% on average, in the 39 that have several. In rev-vdW-DF2 the change between 92 like pairs was off by 14 kJ/mol (81% of its mean size), with the right sign in 40 of the 53 changes of 10 kJ/mol or more.", "On 29, the kelvins at which a measured pressure is reached were off by 8%, 12%, 8% and 12%, in that order of methods, and the pressures by a mean 1.0, 1.6, 1.0 and 1.7 powers of ten. For the 16 metal-organics, hypothetical packings included, log10 of the calculated pressure over the measured one averaged +1.2, +1.9, +0.1 and +2.4, and 9 M(acac)3's entropies of sublimation were 12 to 20% too high, which r²SCAN+rVV10's high enthalpies offset.", "Hypothetical packings were off by 24% in 25 enthalpies and 15% in 6 temperatures, in rev-vdW-DF2. The worst temperature, ZrBr4's, was off by -44%.", "A second DFT program, our DFT code, repeated 44 early crystals' static energies on the same structures. It differed by a mean 1.5% in r²SCAN+rVV10, but was always lower in rev-vdW-DF2: by 4 to 7% for compounds with carbon, and by up to 18% for halides.", "In small crystals, 680 eV (six tested) or finer grids (five) moved the static energies by 0.6% at most. Another 3 Å on the least vacuum and the mesh's least repeat (eleven) moved them by up to 0.3%, or 2% in SbI3. A larger cell for the vibrations moved six crystals' entropies by up to 1.6%, and their lowest optical modes by up to 7%, but in 39 whose first cell had forces of over 0.04 eV/Å it moved the entropy by up to 6%, and in 17 of those a low mode by 10 to 58%. ", "For a random 30 early molecules of over 35 atoms, a longer search of the gas's shapes, from another seed, gained at most 0.6 kJ/mol (0.3% of the static energy). "], "spin": {"net_unpaired_electrons": "0", "about": "No other spin of the crystal's own molecule was calculated."}, "sublimation": [{"change": "Zn(tmeda)(C8H4F3O2S)2, crystal → Zn(tmeda)(C8H4F3O2S)2, gas", "static_energy_kJ_per_mol": {"rev-vdW-DF2": 156.8, "r²SCAN-D4": 147.9, "r²SCAN+rVV10": 169.0, "PBE0-D4": 143.2, "range": "25.8 kJ/mol, 17% of their mean size"}, "enthalpy_at_298_K_kJ_per_mol": {"rev-vdW-DF2": 151.5, "r²SCAN-D4": 142.5, "r²SCAN+rVV10": 163.7, "PBE0-D4": 137.9, "range": "25.8 kJ/mol, 17% of their mean size"}, "entropy_at_298_K_and_1_bar_J_per_mol_K": 272, "zero_point_change_kJ_per_mol": -3.8}], "vapour_pressure_over_the_crystal": {"°C": [25, 150, 200, 250], "log10_Pa": {"r²SCAN-D4": [-5.8, 1.6, 3.4, 4.9], "r²SCAN+rVV10": [-9.5, -1.0, 1.1, 2.8], "PBE0-D4": [-4.9, 2.1, 3.9, 5.3]}, "K_at_which_it_is_133_Pa_(1_Torr)": {"rev-vdW-DF2": 465, "r²SCAN-D4": 437, "r²SCAN+rVV10": 503, "PBE0-D4": 423, "range": "80 K, 18% of their mean size"}}, "parts_of_the_first_static_energy_kJ_per_mol": {"parting_the_rigid_molecules_in_rev-vdW-DF2": 173.3, "their_relaxing_in_the_gas_in_rev-vdW-DF2": -16.5, "the_D4_term_of_r²SCAN-D4": 89.1, "the_D4_term_of_PBE0-D4": 137.5}, "in_rev-vdW-DF2": {"mean_bonds_Å": {"measured": {"Zn–O": 2.072, "Zn–N": 2.182}, "relaxed_crystal": {"Zn–O": 2.098, "Zn–N": 2.216}, "gas": {"Zn–O": 2.095, "Zn–N": 2.196}}, "crystal": {"density_g_per_cm3": 1.57, "short_contacts_between_molecules_Å": {"F···H": 2.34, "C···H": 2.75, "F···C": 3.02}, "lowest_optical_modes_at_Γ_cm-1": "14 17 17 18 21 23 24 25 27 31 31 32", "space_group": "P2_1/c", "hall_symbol": "-P 2ybc", "cell_Å_and_degrees": [11.63, 15.151, 14.985, 90.0, 91.544, 90.0], "fractional_sites": "Zn 0.3399 0.5818 0.2367; S 0.1427 0.4227 0.9841; S 0.9837 0.7091 0.3471; F 0.3261 0.8800 0.1257; F 0.1734 0.8558 0.0398; F 0.1597 0.8523 0.1858; F 0.3332 0.3097 0.4097; F 0.2730 0.2794 0.2730; F 0.1488 0.2896 0.3800; O 0.2651 0.5357 0.1168; O 0.1849 0.6125 0.2967; O 0.3292 0.7109 0.1832; O 0.3282 0.4552 0.2916; N 0.4382 0.6417 0.3501; N 0.5138 0.5556 0.1856; C 0.0886 0.4197 0.8768; C 0.8530 0.7036 0.3966; C 0.0886 0.5021 0.8374; C 0.8288 0.6198 0.4266; C 0.1318 0.5682 0.8957; C 0.9184 0.5595 0.4100; C 0.2019 0.6758 0.0586; C 0.1373 0.4683 0.3502; C 0.2141 0.5821 0.0564; C 0.1167 0.5600 0.3357; C 0.1645 0.5356 0.9790; C 0.0094 0.5980 0.3668; C 0.2574 0.7302 0.1207; C 0.2377 0.4253 0.3270; C 0.2292 0.8293 0.1171; C 0.2465 0.3261 0.3477; C 0.3857 0.7237 0.3829; C 0.4512 0.5791 0.4249; C 0.5300 0.6096 0.1048; C 0.5296 0.4615 0.1630; C 0.5496 0.6616 0.3095; C 0.5957 0.5829 0.2581; H 0.0587 0.3577 0.8478; H 0.8002 0.7626 0.4010; H 0.0587 0.5144 0.7691; H 0.7500 0.6023 0.4602; H 0.1402 0.6374 0.8768; H 0.9163 0.4903 0.4295; H 0.1456 0.7066 0.0083; H 0.0711 0.4293 0.3816; H 0.4405 0.7537 0.4366; H 0.3009 0.7086 0.4094; H 0.3745 0.7704 0.3273; H 0.4874 0.5163 0.4023; H 0.3660 0.5655 0.4519; H 0.5071 0.6073 0.4789; H 0.5198 0.6799 0.1203; H 0.6167 0.5983 0.0779; H 0.4644 0.5911 0.0540; H 0.6168 0.4498 0.1373; H 0.5167 0.4207 0.2225; H 0.4646 0.4429 0.1117; H 0.6137 0.6825 0.3613; H 0.5353 0.7181 0.2643; H 0.6093 0.5261 0.3030; H 0.6807 0.5995 0.2309"}, "gas": {"Zn(tmeda)(C8H4F3O2S)2": {"search": "The learned potential OrbMol-v2 relaxed 24 shaken starts, with any groups turned, and no other isomer tried. DFT relaxed the shape that it has in the crystal's start, and the potential's lowest. The second ended lower, by 0.4 kJ/mol.", "ligand_atoms_at_bonding_distance": "Zn has 2 N and 4 O", "dipole_D": 0.71, "symmetry_within_0.3_Å": {"symmetry_number": 2, "is_chiral": true}, "lowest_modes_cm-1": "8 19 23 25 26 27 32 40 43 45 53 70", "structure_Å": "Zn -0.555 -1.212 -0.691; S 2.712 2.212 -1.010; S -0.994 1.539 3.148; F 1.095 -3.742 3.120; F 1.573 -1.869 4.163; F -0.514 -2.357 3.683; F -0.842 3.465 -3.253; F -1.968 1.837 -4.206; F 0.220 1.715 -4.049; O 1.324 -0.269 -0.633; O -1.338 0.238 0.616; O 0.127 -2.301 0.955; O -1.140 0.087 -2.217; N -2.416 -2.377 -0.693; N 0.101 -2.677 -2.189; C 3.545 3.501 -0.258; C -0.574 2.985 3.956; C 3.710 3.300 1.098; C -0.353 4.030 3.081; C 3.153 2.074 1.525; C -0.534 3.643 1.735; C 1.682 -0.623 1.704; C -1.014 2.081 -0.873; C 1.830 0.097 0.486; C -1.106 1.482 0.415; C 2.572 1.358 0.489; C -0.892 2.310 1.602; C 0.865 -1.739 1.832; C -1.043 1.350 -2.054; C 0.767 -2.419 3.208; C -0.909 2.108 -3.385; C -2.881 -2.654 0.681; C -3.468 -1.640 -1.418; C 1.059 -3.621 -1.581; C 0.741 -2.018 -3.345; C -2.050 -3.628 -1.390; C -1.149 -3.356 -2.592; H 3.878 4.352 -0.849; H -0.509 3.003 5.042; H 4.210 4.010 1.757; H -0.068 5.033 3.399; H 3.161 1.732 2.560; H -0.392 4.313 0.887; H 2.195 -0.262 2.593; H -0.869 3.157 -0.942; H -3.812 -3.255 0.666; H -3.072 -1.699 1.188; H -2.097 -3.187 1.233; H -4.403 -2.235 -1.452; H -3.144 -1.401 -2.438; H -3.658 -0.692 -0.898; H 0.619 -4.112 -0.705; H 1.372 -4.384 -2.322; H 1.939 -3.060 -1.241; H 1.622 -1.465 -2.992; H 1.054 -2.766 -4.099; H 0.042 -1.302 -3.792; H -2.956 -4.176 -1.720; H -1.527 -4.269 -0.663; H -1.664 -2.698 -3.309; H -0.929 -4.308 -3.117"}}}, "doubts": ["Some of these results are doubtful; see the notes after them."], "notes_on_the_results": {"doubts": ["Free Zn(tmeda)(C8H4F3O2S)2 has 1 mode under 15 cm⁻¹ in size. Unless it's only a group's turning, such a mode swings too far in the harmonic model, and each may overstate the pressure two to four times."]}, "run_times": ["r²SCAN single point on a molecule, to choose its spin, in VASP (61 atoms): 118 s on 16 vCPUs (AMD EPYC).", "rev-vdW-DF2 relaxation of a crystal and its cell in VASP (244 atoms): 2,755 s on 32 vCPUs (AMD EPYC).", "rev-vdW-DF2 force constants of a crystal by finite differences in VASP, 19 runs (244 atoms): 2,130 to 3,382 s each on 32 vCPUs (AMD EPYC, Intel Xeon).", "phonons and free energies from the force constants, in Phonopy (244 atoms): 10 s on 4 vCPUs (Intel Xeon).", "single points on a crystal, up to r²SCAN+rVV10, in VASP (244 atoms): 1,138 s on 32 vCPUs (AMD EPYC).", "single points on a crystal, up to PBE0, in VASP (244 atoms): 13,150 s on 32 vCPUs (AMD EPYC).", "rev-vdW-DF2 single point on a molecule in its crystal's shape, in VASP (61 atoms): 196 s on 16 vCPUs (AMD EPYC).", "a search of a molecule's shapes, with the learned potential OrbMol-v2 (61 atoms): 217 s on 8 vCPUs (AMD EPYC).", "rev-vdW-DF2 relaxation of a molecule in VASP, 2 runs (61 atoms): 1,717 to 3,717 s each on 16 vCPUs (AMD EPYC).", "rev-vdW-DF2 force constants of a molecule by finite differences in VASP, 6 runs (61 atoms): 3,086 to 4,096 s each on 16 vCPUs (AMD EPYC, Intel Xeon).", "single points on a molecule, up to r²SCAN+rVV10, in VASP (61 atoms): 1,509 s on 16 vCPUs (AMD EPYC).", "single points on a molecule, up to PBE0, in VASP (61 atoms): 749 s on 16 vCPUs (AMD EPYC)."]}